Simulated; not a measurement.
{"formula": "Ti3P", "space_group": "P4_2/n", "property": "surface energy and work function", "of": {"face": "(1 1 0)", "termination": "2 Ti, with TiP at 0.42 Å beneath it as cut"}, "method": {"name": "r²SCAN on a slab", "program": "dft", "known_error": "In our r²SCAN tests on four faces of Fe and Ni, work functions were 0.25 to 1.0 eV too low, and Fe's mean surface energy matched measurement; other magnets' are untested."}, "notes": ["The slab was started in the crystal's magnetic order, and no other was tried at the face.", "The surface stress is rough: in our test on one face of a metal, it went from 0.8 to 1.9 N/m with the mesh and the thickness.", "The moments are sizes, for each element's outermost atoms, however deep those lie. Each is within a sphere whose radius is about 0.4 of its atom's shortest bond, so a change in that bond at the face changes the value by that alone.", "The cut breaks 34.3 Ti–Ti (2.83 to 3.45 Å) and 17.1 Ti–P (2.54 to 2.62 Å) bonds per nm², for the two new faces together.", "The slab is bare and stoichiometric. A learned potential (PET-OMat) chose its cut and starting positions, from which r²SCAN relaxed it. A reconstruction may have been missed, and no other thickness was tried."], "caution": "The crystal's structure or ground state is in some doubt; see the notes after the results.", "values": {"surface_energy_J_per_m2": 2.01, "work_function_eV": 3.24, "tensile_surface_stress_averaged_over_directions_N_per_m": 0.4, "outer_atoms_move_out_from_slab_middle_A": {"Ti": -0.19}, "moment_within_spheres_of_topmost_atoms_μB": {"Ti": 0.66}, "their_moment_within_spheres_in_the_crystal_μB": {"Ti": 0.06}}, "structure": {"origin_choice": 2, "cell": {"a": 9.935, "c": 4.981}, "sites": [["Ti", "8g", 0.0338, 0.5695, 0.2393], ["Ti", "8g", 0.1103, 0.2211, 0.0317], ["Ti", "8g", 0.1425, 0.6665, 0.7141], ["P", "8g", 0.0437, 0.2082, 0.5367]], "relaxed_in": "r²SCAN", "starting_structure": "a calculated one from the Materials Project", "slab": {"atoms": 64, "thickness_A": 14.1, "surface_cell": {"a": 4.98, "b": 14.05, "gamma": 90.0}}}, "ground_state": {"method": "r²SCAN", "program": "dft", "energy_above_hull_meV_per_atom": 0, "magnetic_order": "antiferromagnetic"}, "notes_on_the_results": {"notes": ["The remaining notes are on the crystal's structure and ground state.", "Only some starts reach its moments, and DFT often gives such a metal moments that the real one lacks, so this one's may not be real."]}, "run_times": {"this_property": ["The learned potential PET-OMat, first guess at the structure, which DFT may not use (32 atoms): 12 s on 4 vCPUs (AMD EPYC).", "The learned potential PET-OMat, screening and relaxations of candidate slabs, 4 runs: from 56 s (at most 96 atoms, 1 face) to 3.1 min (at most 136 atoms, 4 faces) on 16 vCPUs (AMD EPYC), summing to 7.5 min.", "r²SCAN relaxation in a fixed cell (64 atoms, 24 k-points, spin-polarised, cell with vacuum, 5 steps): 11 s on one H100 GPU.", "r²SCAN relaxation in a fixed cell, 3 runs (spin-polarised, cell with vacuum): from 5.2 min (64 atoms, 32 k-points, 5 steps) to 14 min (96 atoms, 16 k-points, 6 steps) on 16 vCPUs (AMD EPYC), summing to 25 min.", "r²SCAN single point, 5 runs (spin-polarised): from 91 s (32 atoms, 440 k-points) to 13 min (96 atoms, 36 k-points, cell with vacuum) on 16 vCPUs (AMD EPYC), summing to 28 min.", "r²SCAN single point, 2 runs (spin-polarised): 9 s (32 atoms, 504 k-points) and 16 s (96 atoms, 36 k-points, cell with vacuum) on one H100 GPU.", "Together these used 16 vCPU-hours and 37 s of an H100.", "These runs were for 4 cuts of its faces together."]}}